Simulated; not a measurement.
{"series": "The residual resistivity of Mo2N (fcc metal with ordered N in half of its octahedral holes) with defects, about 12 for each 100 of all the crystal's sites", "what_changes": "the defect", "about": "These values are gathered from the members' own records, and the series may have further members that aren't given here. A pair of members is compared in the methods that have both. The methods disagree on it if two put it in opposite orders, each by more than any stated margin, and it's otherwise too close to tell if one is within that margin. Signs are counted likewise. A percentage is null where the mean size is within the margin. Agreement between methods doesn't show that they're right.", "quantities": [{"quantity": "the residual resistivity, in µΩ·cm", "methods_and_checks": ["The Kubo–Greenwood formula on plane-wave DFT in VASP, with our own extrapolation from an added scattering rate η to none, in three random supercells of about 200 sites, with their atoms at rest after relaxations by a learned potential and then PBEsol. The cells' scatter leaves a value unsure by several per cent or more, in all the methods alike, so close members' order is unsure. We didn't calculate whether a crystal would hold so much disorder. We compared about 680 of our results with about 3 defects for each 100 sites, in PBEsol, with the dilute limit by another method and program, which they needn't match exactly. In hosts with ample carriers, about 530 defects with no spin gave a median of 0.99 times that limit, with four fifths between 0.78 and 1.22 times, and all between 0.3 and 2.5. Another 70 weak scatterers, whose limit is under 5 µΩ·cm, gave 0.8 to 2.3 times, and 34 that were run with spin 0.2 to 1.9. In semimetals and other hosts with few carriers, 46 gave 0.1 to 3.3 times. That leaves out the cases that we call unresolved and ten whose guests lay in another place, and no larger amount was compared. The functionals share these errors, so their spread is no bound on them. This method narrowly passed its lab check on crystals. r²SCAN (or PBEsol, for three with moments) was off by a factor of 1.32 on average, where our limit for passing is 1.35, against the measured residual resistivities of 21 crystals with 2 to 26% of vacancies or solutes. It gave 0.6 to 1.3 times the measured value, but 3.5 times for one nitride whose perfect crystal is unstable. It put in the right order all ten pairs that differ only in amount, and whose measured values differ by over 20%. None had interstitials or exchanged atoms, and none was of NiAl, TiN, Ru, Mo, Rh or Ir."], "members": [{"member": "Al on sites of Mo", "note": "Even with no defects, the shaken crystal's atoms ended 0.11 Å (rms) from the sites that another functional gave, so the host is unstable, or its structure depends on the functional. Its own distortion is in these values and in the perfect crystal's. Even the perfect crystal changed its shape by 3% as it relaxed, from the one that another functional gave, and so may no longer have the named structure.", "r²SCAN": 142.0, "PBEsol": 137.0, "LDA": 136.0}, {"member": "Cl on sites of N", "note": "Even with no defects, the shaken crystal's atoms ended 0.11 Å (rms) from the sites that another functional gave, so the host is unstable, or its structure depends on the functional. Its own distortion is in these values and in the perfect crystal's. Even the perfect crystal changed its shape by 3% as it relaxed, from the one that another functional gave, and so may no longer have the named structure. In the relaxation up to 61% of a cell's atoms on sites moved by over 0.6 Å, so the lattice has partly rebuilt itself, and the name says only how it began. A cell changed its shape by 11%, which a film's surroundings might not allow. A relaxation stopped early, with forces of up to 0.20 eV/Å and pressures of up to 0.5 GPa.", "r²SCAN": 159.0, "PBEsol": 149.0, "LDA": 148.0}, {"member": "H on sites of N", "note": "The perfect crystal should give zero, but gives 7.0 µΩ·cm in PBEsol and 7.0 µΩ·cm in LDA, as the fit can take low transitions between a crystal's own bands for scattering, and a distorted host may truly scatter. This value may be too high by about as much. Even with no defects, the shaken crystal's atoms ended 0.11 Å (rms) from the sites that another functional gave, so the host is unstable, or its structure depends on the functional. Its own distortion is in these values and in the perfect crystal's. Even the perfect crystal changed its shape by 3% as it relaxed, from the one that another functional gave, and so may no longer have the named structure.", "r²SCAN": 73.8, "PBEsol": 70.7, "LDA": 70.3}, {"member": "O on sites of N", "note": "The perfect crystal should give zero, but gives 6.6 µΩ·cm in r²SCAN, 7.0 µΩ·cm in PBEsol and 7.0 µΩ·cm in LDA, as the fit can take low transitions between a crystal's own bands for scattering, and a distorted host may truly scatter. This value may be too high by about as much. Even with no defects, the shaken crystal's atoms ended 0.11 Å (rms) from the sites that another functional gave, so the host is unstable, or its structure depends on the functional. Its own distortion is in these values and in the perfect crystal's. Even the perfect crystal changed its shape by 3% as it relaxed, from the one that another functional gave, and so may no longer have the named structure. A cell changed its shape by 4%, which a film's surroundings might not allow.", "r²SCAN": 39.4, "PBEsol": 38.3, "LDA": 38.1}, {"member": "Si on sites of Mo", "note": "Even with no defects, the shaken crystal's atoms ended 0.11 Å (rms) from the sites that another functional gave, so the host is unstable, or its structure depends on the functional. Its own distortion is in these values and in the perfect crystal's. Even the perfect crystal changed its shape by 3% as it relaxed, from the one that another functional gave, and so may no longer have the named structure. A cell changed its shape by 5%, which a film's surroundings might not allow.", "r²SCAN": 147.0, "PBEsol": 139.0, "LDA": 138.0}, {"member": "vacancies on sites of Mo", "note": "Even with no defects, the shaken crystal's atoms ended 0.11 Å (rms) from the sites that another functional gave, so the host is unstable, or its structure depends on the functional. Its own distortion is in these values and in the perfect crystal's. Even the perfect crystal changed its shape by 3% as it relaxed, from the one that another functional gave, and so may no longer have the named structure.", "r²SCAN": 178.0, "PBEsol": 171.0, "LDA": 170.0}, {"member": "vacancies on sites of N", "note": "Even with no defects, the shaken crystal's atoms ended 0.11 Å (rms) from the sites that another functional gave, so the host is unstable, or its structure depends on the functional. Its own distortion is in these values and in the perfect crystal's. Even the perfect crystal changed its shape by 3% as it relaxed, from the one that another functional gave, and so may no longer have the named structure. A cell changed its shape by 3%, which a film's surroundings might not allow.", "r²SCAN": 81.5, "PBEsol": 79.2, "LDA": 78.9}], "agreement": {"margin": 2.0, "all methods": {"on_each_member's_sign": {"agree": 7, "disagree": 0}, "on_each_pair's_order": {"agree": 20, "disagree": 0, "too_close_to_tell": 1}}, "PBEsol against r²SCAN": {"on_each_member's_sign": {"agree": 7, "disagree": 0}, "on_each_pair's_order": {"agree": 20, "disagree": 0, "too_close_to_tell": 1}, "mean_difference": -5.21, "mean_absolute_difference_as_percent_of_the_mean_size": 4.4, "mean_absolute_difference_in_changes_between_members_as_percent_of_their_mean_size": 6.4}, "LDA against r²SCAN": {"on_each_member's_sign": {"agree": 7, "disagree": 0}, "on_each_pair's_order": {"agree": 20, "disagree": 0, "too_close_to_tell": 1}, "mean_difference": -5.91, "mean_absolute_difference_as_percent_of_the_mean_size": 5.0, "mean_absolute_difference_in_changes_between_members_as_percent_of_their_mean_size": 7.1}}}]}